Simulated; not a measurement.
{"formula": "La3FeInS7", "space_group": "P6_3", "property": "infrared spectrum", "method": {"name": "r²SCAN, from the harmonic vibrations at Γ and the Born charges, with those charges from Berry phases, and with the electronic permittivity in HSE06", "program": "dft", "known_error": "In our tests of r²SCAN on 200 measured infrared and Raman lines of 41 crystals, half of the frequencies were within 1.6% and nine in ten within 7%, soft ones worst, but no intensity was compared with a measurement; none of those tests was on a magnet."}, "notes": ["In our tests HSE06's electronic permittivity was 5% below the measured one in MnO, and 7 to 25% below PBEsol+U's in four oxides.", "By symmetry, the optical modes are 12E2, seen in Raman spectra alone; 11A + 11E1, seen in both Raman and infrared spectra; and 12B, seen in neither.", "Only a few kinds of bond are examined in naming a mode's motion, so it may also stretch others.", "The magnetic order has less symmetry than the atoms, and the modes are averaged over its domains, so any splitting that it causes is left out.", "The lines are at their harmonic, transverse frequencies. Stability away from Γ wasn't calculated. Intensities are areas, averaged over directions and for a mole of the formula as it's written. A relative one has the largest as 100, and is null where symmetry forbids the line. Brackets give the direction of the field that is absorbed. Only the main shares of the kinetic energy are given.", "The remaining notes are on the crystal's structure and ground state.", "r²SCAN can choose the wrong magnetic order, or give one to a crystal that really has none."], "caution": "The crystal's structure or ground state is in some doubt; see the notes after the results.", "structure": {"cell": {"a": 10.179, "c": 6.337}, "sites": [["La", "6c", 0.1497, 0.3737, 0], ["Fe", "2a", 0, 0, 0.3109], ["In", "2b", "1/3", "2/3", 0.4275], ["S", "2b", "1/3", "2/3", 0.8067], ["S", "6c", 0.0829, 0.5683, 0.2613], ["S", "6c", 0.0939, 0.2268, 0.5722]], "relaxed_in": "r²SCAN", "starting_structure": "a measured one from the Crystallography Open Database"}, "values": {"infrared_active_lines": 22, "strongest_line_cm-1": 173, "its_intensity_km_per_mol": 1606, "total_intensity_km_per_mol": 5874, "highest_polar_longitudinal_frequency_cm-1": 371, "lines": [{"frequency_cm-1": 47, "symmetry": "A (∥ c)", "relative_intensity": 0, "raman_active": true, "kinetic_energy": "La 83%"}, {"frequency_cm-1": 66, "symmetry": "E2", "relative_intensity": null, "raman_active": true, "kinetic_energy": "In 56%, La 25%, S 17%"}, {"frequency_cm-1": 69, "symmetry": "E1 (⊥ c)", "relative_intensity": 0, "raman_active": true, "kinetic_energy": "La 71%, In 19%"}, {"frequency_cm-1": 71, "symmetry": "E2", "relative_intensity": null, "raman_active": true, "kinetic_energy": "La 84%"}, {"frequency_cm-1": 76, "symmetry": "B", "relative_intensity": null, "raman_active": false, "kinetic_energy": "La 74%, In 15%"}, {"frequency_cm-1": 77, "symmetry": "A (∥ c)", "relative_intensity": 1, "raman_active": true, "kinetic_energy": "Fe 58%, S 26%"}, {"frequency_cm-1": 79, "symmetry": "B", "relative_intensity": null, "raman_active": false, "kinetic_energy": "La 68%, In 20%"}, {"frequency_cm-1": 81, "symmetry": "E1 (⊥ c)", "relative_intensity": 0, "raman_active": true, "kinetic_energy": "La 47%, In 30%, S 15%"}, {"frequency_cm-1": 87, "symmetry": "E2", "relative_intensity": null, "raman_active": true, "kinetic_energy": "La 74%"}, {"frequency_cm-1": 94, "symmetry": "E1 (⊥ c)", "relative_intensity": 0, "raman_active": true, "kinetic_energy": "La 45%, Fe 28%"}, {"frequency_cm-1": 100, "symmetry": "E2", "relative_intensity": null, "raman_active": true, "kinetic_energy": "La 48%, Fe 27%, S 20%"}, {"frequency_cm-1": 113, "symmetry": "E2", "relative_intensity": null, "raman_active": true, "kinetic_energy": "Fe 54%, La 33%"}, {"frequency_cm-1": 119, "symmetry": "E1 (⊥ c)", "relative_intensity": 9, "raman_active": true, "kinetic_energy": "S 51%, La 38%"}, {"frequency_cm-1": 122, "symmetry": "A (∥ c)", "relative_intensity": 4, "raman_active": true, "kinetic_energy": "In 47%, La 34%, S 16%"}, {"frequency_cm-1": 133, "symmetry": "B", "relative_intensity": null, "raman_active": false, "kinetic_energy": "La 76%, Fe 19%"}, {"frequency_cm-1": 137, "symmetry": "B", "relative_intensity": null, "raman_active": false, "kinetic_energy": "La 42%, In 35%"}, {"frequency_cm-1": 146, "symmetry": "A (∥ c)", "relative_intensity": 62, "raman_active": true, "kinetic_energy": "S 61%, Fe 30%", "motion": "stretches Fe–S"}, {"frequency_cm-1": 147, "symmetry": "E1 (⊥ c)", "relative_intensity": 27, "raman_active": true, "kinetic_energy": "S 67%, La 20%"}, {"frequency_cm-1": 161, "symmetry": "B", "relative_intensity": null, "raman_active": false, "kinetic_energy": "S 60%, Fe 32%"}, {"frequency_cm-1": 162, "symmetry": "A (∥ c)", "relative_intensity": 1, "raman_active": true, "kinetic_energy": "S 58%, La 38%"}, {"frequency_cm-1": 166, "symmetry": "E2", "relative_intensity": null, "raman_active": true, "kinetic_energy": "S 91%", "motion": "stretches Fe–S"}, {"frequency_cm-1": 169, "symmetry": "B", "relative_intensity": null, "raman_active": false, "kinetic_energy": "S 43%, Fe 27%, La 26%"}, {"frequency_cm-1": 173, "symmetry": "E1 (⊥ c)", "relative_intensity": 100, "raman_active": true, "kinetic_energy": "S 67%, Fe 23%", "motion": "stretches Fe–S"}, {"frequency_cm-1": 177, "symmetry": "A (∥ c)", "relative_intensity": 6, "raman_active": true, "kinetic_energy": "La 57%, S 39%"}, {"frequency_cm-1": 184, "symmetry": "E2", "relative_intensity": null, "raman_active": true, "kinetic_energy": "S 82%"}, {"frequency_cm-1": 202, "symmetry": "E1 (⊥ c)", "relative_intensity": 17, "raman_active": true, "kinetic_energy": "S 88%"}, {"frequency_cm-1": 204, "symmetry": "E2", "relative_intensity": null, "raman_active": true, "kinetic_energy": "S 97%"}, {"frequency_cm-1": 204, "symmetry": "A (∥ c)", "relative_intensity": 27, "raman_active": true, "kinetic_energy": "S 87%"}, {"frequency_cm-1": 218, "symmetry": "E2", "relative_intensity": null, "raman_active": true, "kinetic_energy": "S 93%"}, {"frequency_cm-1": 219, "symmetry": "E1 (⊥ c)", "relative_intensity": 14, "raman_active": true, "kinetic_energy": "S 92%"}, {"frequency_cm-1": 223, "symmetry": "A (∥ c)", "relative_intensity": 0, "raman_active": true, "kinetic_energy": "S 90%"}, {"frequency_cm-1": 229, "symmetry": "B", "relative_intensity": null, "raman_active": false, "kinetic_energy": "S 92%"}, {"frequency_cm-1": 231, "symmetry": "E2", "relative_intensity": null, "raman_active": true, "kinetic_energy": "S 90%"}, {"frequency_cm-1": 237, "symmetry": "B", "relative_intensity": null, "raman_active": false, "kinetic_energy": "S 96%", "motion": "stretches Fe–S"}, {"frequency_cm-1": 243, "symmetry": "E1 (⊥ c)", "relative_intensity": 60, "raman_active": true, "kinetic_energy": "S 89%"}, {"frequency_cm-1": 245, "symmetry": "B", "relative_intensity": null, "raman_active": false, "kinetic_energy": "S 92%", "motion": "stretches Fe–S"}, {"frequency_cm-1": 261, "symmetry": "B", "relative_intensity": null, "raman_active": false, "kinetic_energy": "S 97%"}, {"frequency_cm-1": 268, "symmetry": "A (∥ c)", "relative_intensity": 3, "raman_active": true, "kinetic_energy": "S 97%", "motion": "stretches Fe–S"}, {"frequency_cm-1": 274, "symmetry": "E2", "relative_intensity": null, "raman_active": true, "kinetic_energy": "S 97%"}, {"frequency_cm-1": 282, "symmetry": "E1 (⊥ c)", "relative_intensity": 6, "raman_active": true, "kinetic_energy": "S 94%"}, {"frequency_cm-1": 312, "symmetry": "E1 (⊥ c)", "relative_intensity": 13, "raman_active": true, "kinetic_energy": "S 86%", "motion": "stretches In–S"}, {"frequency_cm-1": 319, "symmetry": "E2", "relative_intensity": null, "raman_active": true, "kinetic_energy": "S 83%, In 16%", "motion": "stretches In–S"}, {"frequency_cm-1": 322, "symmetry": "A (∥ c)", "relative_intensity": 0, "raman_active": true, "kinetic_energy": "S 97%", "motion": "stretches In–S"}, {"frequency_cm-1": 326, "symmetry": "B", "relative_intensity": null, "raman_active": false, "kinetic_energy": "S 96%", "motion": "stretches In–S"}, {"frequency_cm-1": 357, "symmetry": "A (∥ c)", "relative_intensity": 13, "raman_active": true, "kinetic_energy": "S 86%", "motion": "stretches In–S"}, {"frequency_cm-1": 357, "symmetry": "B", "relative_intensity": null, "raman_active": false, "kinetic_energy": "S 86%", "motion": "stretches In–S"}]}, "ground_state": {"method": "r²SCAN", "program": "dft", "energy_above_hull_meV_per_atom": 13, "magnetic_order": "antiferromagnetic", "kind_of_order_is_decided_in_this_method": false}, "notes_on_the_results": {"notes": ["The Born charges, as means over directions and each element's atoms, are 4.33 for La, 1.93 for Fe, 2.81 for In and −2.53 for S. A line's dipole needn't follow from the mean Born charges, since their principal values run from 3.41 to 5.60 for La, from 1.47 to 2.84 for Fe and from −3.17 to −1.90 for S.", "The remaining notes are on the crystal's structure and ground state.", "The magnetic order is undecided, since the states that were compared may fill their orbitals differently.", "A distortion to a lower symmetry strains the crystal by up to 0.6% and shifts atoms by up to 0.04 Å, which is averaged out in the structure that is given.", "Without a U, the gap in r²SCAN of a compound with moments on an open d shell can be several times too narrow."]}, "run_times": {"this_property": ["r²SCAN finite-difference Γ-point phonons with their ground state (24 atoms, 45 k-points, spin-polarised): 70 min on 16 vCPUs (AMD EPYC).", "r²SCAN single point with Berry-phase polarisation, 73 runs (24 atoms, 96 k-points, spin-polarised): 83 s to 7.7 min each on 16 vCPUs, summing to 3.1 h.", "HSE06 single point (24 atoms, 16 k-points, spin-polarised): 4.9 min on 16 vCPUs (Intel Xeon).", "HSE06 DFPT permittivity and Born charges with their ground state (24 atoms, 16 k-points, further k-points of its own for the field's response, spin-polarised): 26 min on 32 vCPUs (Intel Xeon).", "Together these used 83 vCPU-hours."]}}